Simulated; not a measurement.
{"formula": "BiCuMo2O8", "space_group": "P1", "property": "effective masses", "method": {"name": "r²SCAN without spin–orbit coupling or phonons, as the bare bands' conductivity masses, averaged over each edge's carriers at 300 K", "program": "The DFT code and BoltzTraP2 26.3.1"}, "notes": ["A carrier's mass is the harmonic mean over directions.", "The distance to the next band is the least at one k-point, among the states within 0.1 eV of the edge.", "Spin–orbit coupling on its heavy atoms can change the masses markedly.", "Coordinates of k are in the reciprocal axes of the conventional cell.", "The remaining notes are on the crystal's structure and ground state.", "r²SCAN binds monovalent Cu in oxides too weakly against divalent Cu and the metal, by about 0.1 eV for each Cu atom in our test against measurement. So it makes Cu₂O unstable against CuO and Cu, though the real one is stable.", "r²SCAN puts Cu's and Ag's filled d levels too high, so such a compound's gap is typically 0.8 to 1.5 eV too narrow, and can close."], "caution": "Some of these results are doubtful; see the notes after them.", "values": {"electron_mass_mₑ": 1.4, "electron_masses_by_direction_mₑ": {"at 14° from [1−11]": 0.95, "at 15° from [10−1]": 1.4, "at 5° from [111]": 3.1}, "electron_density_of_states_mass_mₑ": 2.6, "effective_density_of_conduction_states_at_300_K_per_cm3": 1e+20, "conduction_bottom_at": "near k = (0.2, 0.45, −0.22)", "distance_to_the_next_conduction_band_eV": 0.35, "hole_mass_mₑ": 4.9, "hole_masses_by_direction_mₑ": {"at 10° from [1−10]": 2.8, "at 21° from the normal to the bc plane": 4.9, "at 9° from the normal to the ab plane": 22}, "hole_density_of_states_mass_mₑ": 7.6, "effective_density_of_valence_states_at_300_K_per_cm3": 5.3e+20, "valence_top_at": "zone-boundary point k = (0.5, −0.5, 0)", "distance_to_the_next_valence_band_eV": 0.56}, "structure": {"cell": {"a": 4.985, "b": 6.056, "c": 6.143, "alpha": 110.06, "beta": 92.56, "gamma": 112.6}, "sites": [["Bi", "1a", 0, 0, 0], ["Cu", "1a", 0.4731, 0.9831, 0.4766], ["Mo", "1a", 0.2372, 0.4673, 0.6696], ["Mo", "1a", 0.7626, 0.5329, 0.3332], ["O", "1a", -0.0066, 0.2525, 0.7798], ["O", "1a", 0.0201, 0.753, 0.2311], ["O", "1a", 0.0374, 0.6939, 0.6668], ["O", "1a", 0.4496, 0.2918, 0.5222], ["O", "1a", 0.4982, 0.7246, 0.9261], ["O", "1a", 0.5091, 0.2792, 0.0737], ["O", "1a", 0.5495, 0.7091, 0.4764], ["O", "1a", 0.961, 0.3069, 0.3402]], "relaxed_in": "r²SCAN", "starting_structure": "a calculated one from the Alexandria database"}, "ground_state": {"method": "r²SCAN", "program": "dft", "energy_above_hull_meV_per_atom": 14, "magnetic_order": "none"}, "notes_on_the_results": {"notes": ["The gap of these bands, 0.98 eV, is well under HSE06's with spin–orbit coupling, 1.66, so their edges may be other states than the real ones, or have other shapes."], "on_the_method": {"known_error": "We have no test on bands as narrow as its holes', whose masses depend strongly on the functional, and whose real carriers often hop as small polarons."}}, "run_times": {"this_property": ["r²SCAN single point with band energies, 5 runs (12 atoms, 160 k-points): from 16 s (bands at 190 k-points) to 29 s (bands at 298 k-points) on 16 vCPUs (AMD EPYC), summing to 1.8 min.", "r²SCAN single point with band energies (12 atoms, 160 k-points, bands at 2 k-points): 31 s on 4 vCPUs (AMD EPYC).", "BoltzTraP2, band interpolation and Boltzmann transport (12 atoms, 3 bands, 696 irreducible k-points): 13 s on 4 vCPUs (AMD EPYC).", "Together these used 32 vCPU-minutes."]}}